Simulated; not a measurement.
{"formula": "BiMnCrO6", "space_group": "P4_2nm", "property": "band gap", "method": {"name": "HSE06, without phonons or spin–orbit coupling, but for the values that name the coupling", "program": "dft", "known_error": "In our tests on 44 magnetic insulators of 3d metals, HSE06 missed the measured gap, mostly an edge of absorption, by 0.7 eV on average, and was usually too wide."}, "notes": ["HSE06 can hold up moments and open a false gap in a compound that is really a metal, as many with one d electron or a mixed valence are.", "That is with the moments along c, and is only an estimate, since a magnet's band edges may be other states in the two methods.", "The remaining notes are on the crystal's structure and ground state.", "r²SCAN+U can choose the wrong magnetic order, or give one to a crystal that really has none."], "values": {"band_gap_eV": 1.28, "gap_type": "direct", "valence_top_at": "M", "conduction_bottom_at": "M", "least_direct_gap_eV": 1.28, "band_gap_with_spin_orbit_eV": 1.3, "sizes_of_the_largest_moments_within_atomic_spheres_μB": {"Mn": 2.62, "Cr": 2.41}}, "structure": {"cell": {"a": 4.617, "c": 9.213}, "sites": [["Bi", "2a", 0, 0, 0], ["Mn", "2a", 0, 0, 0.3343], ["Cr", "2a", 0, 0, 0.6671], ["O", "4c", 0.1794, 0.1794, 0.4957], ["O", "4c", 0.1964, 0.1964, 0.18], ["O", "4c", 0.2059, 0.2059, 0.8256]], "relaxed_in": "r²SCAN+U (U = 1.7 eV on Mn and 1 eV on Cr)", "starting_structure": "a calculated one from the Alexandria database"}, "ground_state": {"method": "r²SCAN+U", "program": "dft", "energy_above_hull_meV_per_atom": 101, "band_gap_eV": 0.15, "band_gap_with_spin_orbit_eV": 0.18, "magnetic_order": "antiferromagnetic"}, "notes_on_the_results": {"notes": ["The gap with spin–orbit coupling is HSE06's, plus the 0.02 eV that the coupling adds to the gap in r²SCAN+U on this structure.", "The coupling changes the ground state's gap by at most a third, and on average narrows its direct gaps by under a third of the least one, so the bands are taken not to be inverted by it."]}, "run_times": {"this_property": ["HSE06 single point with band energies, 2 runs (18 atoms, 75 k-points, bands at 5 k-points, spin-polarised): 1.8 to 2.3 min each on 16 vCPUs (Intel Xeon)."]}}